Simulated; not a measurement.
{"subject": "Segregation of Zn to the coincidence interface of Ir(111) with N-terminated TiN(111)", "series": ["Guests at the coincidence interface of Ir(111) with N-terminated TiN(111), in which the guest changes", "Zn at the interfaces of Ir (fcc), in which the other material or the faces that meet changes"], "method": "Plane-wave PAW r²SCAN, at a cutoff of 570 eV, with no spin–orbit coupling, zero-point energy or entropy. The periodic cell has 184 sites and one guest for every 1.02 nm² of the interface, 10.9 Å from its images. Its size is fixed, and its second interface, whose atoms are held, is 12.8 Å away across the Ir. The learned potential PET-MAD proposed forms at the interface from 44 starts. r²SCAN relaxed 6 of those forms, mostly the likeliest to be lowest. The perfect crystal, in a cell of 108 sites, was searched likewise. The starts had the guest both on sites and in holes, and an atom that it replaces goes to the perfect crystal. A guest beside a vacancy wasn't tried, and a large one may lie lower there. Nor was it tried on the sites of the TiN or inside that, where it may lie lower. Relaxations ran to 0.015 eV/Å, looser than the program's default, on 4 k-points with a Gaussian smearing of 0.25 eV. Each energy is a single point on 25 k-points, at a smearing of 0.15 eV, with a search for lower electronic states, extrapolated to no smearing. In those the program solves a few k-points and interpolates to the rest, which isn't its default, and the search's trials take a coarser mesh. The other cells' meshes are about as dense. The other methods are such single points on r²SCAN's lowest structures, scaled to their own volume of Ir: PBEsol (480 eV, lengths × 0.9959) and RPBE (480 eV, lengths × 1.011). Neighbours are an element's atoms up to 1.25 times as far as its nearest. A segregation energy is a form's energy less that of the guest's lowest form in the perfect crystal, so a negative one means that the interface binds it. Whether the guest would dissolve or precipitate isn't tested.", "known_errors": "In our tests on 6 cases at interfaces, twice the area moved the lowest segregation energy by 0.04 eV on average (8% of the mean size, and at most 0.11 eV), and the change in the work of separation by 0.07 eV on average (8% of the mean size, and at most 0.18 eV). Harder searches on other potentials found a form over 0.05 eV lower, in the bulk or at the interface, in none of 20 random cases, and on the faces in 4 of 20. None of those tests had a compound wire or SiO2. ", "lab_check": "Too few measurements could be compared to pass or fail our segregation energies at interfaces. Against the only one, a loosely measured enthalpy at Al's interface with Al₂O₃, r²SCAN bound the guest too weakly, by 57% of the measured size.", "clean_interface": {"method": "r²SCAN", "surface_cells_of_wire_and_partner": [16, 13], "angle_between_their_shortest_lattice_vectors_deg": 13.9, "wire_strain_percent": 0, "partner_principal_strains_percent": [0.8, 0.8], "wire_thickness_A": 12.8, "partner_thickness_A": 8.9, "wire_atoms_in_a_full_layer": 16, "wire_atoms_added_at_the_interface": -3, "wires_outer_layers": [{"atoms": 13, "spacing_from_the_partners_first_layer_A": 1.87}], "pairs_across_the_interface": {"Ir-N": {"shortest_A": 1.98, "within_2.54_A": {"pairs_per_nm2": 12.7, "mean_A": 2.0}}, "Ir-Ti": {"shortest_A": 2.95, "within_3.61_A": {"pairs_per_nm2": 29.3, "mean_A": 3.27}}}, "work_of_separation_J_m2": 2.52, "parted_face": "The faces keep the interface's own arrangement or number of atoms, so they aren't both perfect.", "work_of_adhesion_against_a_perfect_face_J_m2": 1.86, "work_of_parting_one_layer_within_the_wire_J_m2": 4.74, "found_by": "learned potentials' searches over translations and the number of the wire's atoms, with the lowest forms relaxed in r²SCAN. The orientation and termination were chosen, and the interface was kept sharp."}, "in_the_perfect_crystal": [{"form": "in place of Ir", "r²SCAN": {"site_without_the_guest": {"neighbours": "12 Ir at a mean 2.72 Å", "Voronoi_volume_A3": 14.2}, "guest_to_neighbours_A": {"Ir": [2.72, 2.72, 2.72, 2.72, 2.72, 2.72, 2.72, 2.72, 2.72, 2.72, 2.72, 2.72]}, "guest_Voronoi_volume_A3": 14.3, "largest_move_of_the_host_A": 0.02, "guest_Bader_charge_e": 0.7}}], "at_the_interface": [{"form": "interstitial, 0.9 Å from the plane", "such_places_per_nm2": 0.98, "r²SCAN": {"nearest_site_of_the_clean_cell_A": 2.36, "guest_to_neighbours_A": {"N": [2.37, 2.39], "Ir": [2.5, 2.54, 2.66, 2.67, 2.72, 2.75, 2.76, 3.05], "Ti": [3.02, 3.51, 3.56]}, "guest_Voronoi_volume_A3": 14.2, "largest_move_of_the_host_A": 0.13, "guest_Bader_charge_e": 0.79, "segregation_energy_eV": -0.84}}, {"form": "interstitial, 1.0 Å from the plane", "such_places_per_nm2": 0.98, "r²SCAN": {"nearest_site_of_the_clean_cell_A": 2.36, "guest_to_neighbours_A": {"N": [2.33, 2.56, 2.81], "Ir": [2.56, 2.57, 2.61, 2.66, 2.66, 2.73, 2.91, 2.96], "Ti": [3.16, 3.34, 3.46]}, "guest_Voronoi_volume_A3": 14.3, "largest_move_of_the_host_A": 0.12, "guest_Bader_charge_e": 0.79, "segregation_energy_eV": -0.83}}, {"form": "in place of Ir, 0.9 Å from the plane", "such_places_per_nm2": 0.98, "r²SCAN": {"site_without_the_guest": {"neighbours": "1 N at a mean 2.01 Å and 7 Ir at a mean 2.72 Å", "Voronoi_volume_A3": 15.1}, "guest_to_neighbours_A": {"N": [1.97], "Ir": [2.55, 2.65, 2.65, 2.71, 2.91, 3.11, 3.14]}, "guest_Voronoi_volume_A3": 16.1, "largest_move_of_the_host_A": 0.12, "guest_Bader_charge_e": 0.82, "segregation_energy_eV": -0.8}}, {"form": "in place of Ir, 0.9 Å from the plane", "such_places_per_nm2": 0.98, "r²SCAN": {"site_without_the_guest": {"neighbours": "1 N at a mean 2.04 Å and 6 Ir at a mean 2.70 Å", "Voronoi_volume_A3": 15.8}, "guest_to_neighbours_A": {"N": [1.99], "Ir": [2.5, 2.77, 2.83, 2.89, 2.93, 2.97]}, "guest_Voronoi_volume_A3": 17.6, "largest_move_of_the_host_A": 0.12, "guest_Bader_charge_e": 0.8, "segregation_energy_eV": -0.74}}, {"form": "in place of Ir, 0.9 Å from the plane", "such_places_per_nm2": 0.98, "r²SCAN": {"site_without_the_guest": {"neighbours": "1 N at a mean 1.98 Å and 7 Ir at a mean 2.71 Å", "Voronoi_volume_A3": 15.8}, "guest_to_neighbours_A": {"N": [1.99], "Ir": [2.56, 2.74, 2.77, 2.77, 2.78, 2.83, 2.86]}, "guest_Voronoi_volume_A3": 16.3, "largest_move_of_the_host_A": 0.08, "guest_Bader_charge_e": 0.83, "segregation_energy_eV": -0.73}}, {"form": "interstitial, 1.0 Å from the plane", "such_places_per_nm2": 0.98, "r²SCAN": {"nearest_site_of_the_clean_cell_A": 2.42, "guest_to_neighbours_A": {"Ir": [2.51, 2.52, 2.53, 2.69, 2.69, 2.71, 2.88, 2.9, 2.91], "N": [2.53, 2.54, 2.59], "Ti": [2.97]}, "guest_Voronoi_volume_A3": 13.3, "largest_move_of_the_host_A": 0.1, "guest_Bader_charge_e": 0.76, "segregation_energy_eV": -0.65}}], "lowest_form": {"segregation_energy_eV": {"r²SCAN": -0.84}}, "cohesion": {"method": "The cell is parted between its two materials by 13 Å of vacuum, with a dipole correction, and relaxed. The change in the work of separation is the guest's energy on the faces less that in its lowest form at the interface (Rice and Wang's measure), so a positive one strengthens it and a negative one embrittles it. This is ideal brittle parting, with no plasticity, and it matters only as far as the guest gathers there. r²SCAN relaxed 4 of the potential's forms on the faces. The two materials stay joined at the cell's second interface.", "lab_check": "This sort missed its lab check, of the sign of a guest's effect on adhesion. With the guest in the lowest form that counted on either face, r²SCAN (in some cases r²SCAN+rVV10) had the right sign in 12 of 13 cases where it lowers a measured adhesion, and in 6 of 11 where it raises one (3 of 11 before we found values on oxides' faces unsound, and stopped counting them). With the guest kept on the wire's face those were 9 of 13 and 9 of 11. Most of the measurements are loose, and a bare face can be far more reactive than a real one.", "with_the_guest_on_the_face_of_the_wire": {"form": "added, 0.3 Å beyond the outermost plane of the face of Ir", "r²SCAN": {"guest_to_neighbours_A": {"Ir": [2.72, 2.72, 2.72, 2.72, 2.73, 2.74, 2.88, 2.92, 2.92]}, "largest_move_of_the_host_A": 0.04, "guest_Bader_charge_e": 0.55, "change_in_work_function_eV": 0.01, "segregation_energy_eV": -2.25}, "change_in_work_of_separation_eV_per_guest": {"r²SCAN": -1.41}, "at_this_coverage": {"r²SCAN": {"J_m2": -0.22, "percent_of_the_clean_work": -8.8}}}, "with_the_guest_on_the_face_of_the_other_material": {"form": "added, 1.1 Å beyond the outermost plane of the face of TiN", "r²SCAN": {"guest_to_neighbours_A": {"N": [1.98, 1.98, 1.98], "Ti": [2.69, 2.69, 2.7]}, "largest_move_of_the_host_A": 0.17, "guest_Bader_charge_e": 1.15, "change_in_work_function_eV": -1.3, "segregation_energy_eV": -0.19}, "change_in_work_of_separation_eV_per_guest": {"r²SCAN": 0.64}, "at_this_coverage": {"r²SCAN": {"J_m2": 0.1, "percent_of_the_clean_work": 4.0}}}}, "structure": {"about": "The lowest form at the interface, relaxed in r²SCAN, in Å, from the guest outwards. The interface is normal to z.", "cell": [[10.875, 0.0, 0.0], [-5.437, 9.418, 0.0], [0.025, 1.084, 21.751]], "atoms": "Zn 0.00 0.00 0.00; N -0.21 -1.57 1.77; N 0.67 1.35 1.84; Ir -1.27 -2.16 0.04; Ir 1.21 2.24 0.04; Ir 1.31 0.80 -2.17; Ir -0.06 -1.52 -2.19; Ir -2.71 0.22 0.01; Ir -1.42 0.90 -2.18; Ir 2.76 -0.12 0.01; Ti 1.03 -0.35 2.81; N -2.28 0.56 1.94; Ir -1.44 2.69 0.01; N 2.72 -0.79 1.90; Ti -1.02 1.81 2.83; Ti -1.88 -1.15 2.79; Ir 2.64 -1.55 -2.13; Ir -2.75 -1.46 -2.14; Ir -0.08 3.22 -2.15; N -1.38 3.48 1.85; N -0.58 0.11 4.15; Ti 0.30 -3.27 2.70; Ti 1.91 2.56 2.84; N -3.17 -2.33 1.89; Ir 3.91 2.33 0.02; Ir 1.22 -3.84 -2.15; Ir -3.98 -2.25 0.03; Ir 1.28 -0.73 -4.37; Ir -1.49 -3.83 -2.11; N 3.62 2.08 1.98; Ir 4.01 0.82 -2.15; Ir 2.59 3.19 -2.14; N 1.97 -3.78 1.84; Ir -0.31 -4.64 0.05; Ir -0.07 1.64 -4.36; Ir -1.44 -0.71 -4.38; Ir -4.14 0.88 -2.15; Ir -2.82 3.24 -2.15; N 1.49 -2.07 4.13; N 2.33 0.85 4.19; N 1.51 4.26 1.83; Ir 4.21 -2.47 0.02; Ir -4.20 2.51 0.02; Ti 3.16 -2.50 2.79; Ti 3.97 0.39 2.89; Ti -3.93 1.03 2.88; N -0.96 -4.52 1.95; Ir 2.45 -4.48 0.01; N 0.25 3.02 4.16; N -1.43 -2.78 4.14; Ir 2.36 4.66 0.04; Ir -0.10 -3.08 -4.38; Ir 2.64 1.63 -4.37; Ir -5.43 0.03 0.02; Ir -2.80 1.65 -4.37; N -2.67 2.29 4.19; N -4.31 2.73 1.99; N -3.53 -0.61 4.20; Ti -0.16 4.72 2.86; Ti -0.16 -1.58 5.31; Ti 0.68 1.35 5.37; N -5.24 -0.11 1.99; Ti -2.66 -4.03 2.84; Ti -3.04 3.97 2.85; Ti -2.22 0.61 5.37; Ir 2.62 -3.08 -4.36; Ir 3.97 -3.88 -2.14; Ir 4.00 -0.73 -4.35; N 4.81 -3.03 1.86; Ir 5.38 -1.52 -2.15; Ir -2.80 -3.07 -4.35; Ir 1.27 3.99 -4.37; Ir -4.15 -0.72 -4.36; Ir -1.45 3.99 -4.36; Ti 2.75 -0.86 5.39; N 4.41 -1.33 4.19; N 3.17 3.74 4.19; Ti -1.41 3.49 5.38; Ir -0.08 0.08 -6.58; Ti -3.14 -2.29 5.35; N 1.09 -0.38 6.55; Ir -5.57 3.21 -2.14; Ti 3.57 2.06 5.40; Ti 1.92 -3.78 5.34; N -1.83 -1.09 6.52; N -1.00 1.81 6.58; N 3.60 -4.24 4.16; Ti 6.05 -1.84 2.86; Ti 1.47 4.25 5.37; Ir 1.28 -2.29 -6.57; Ir 2.64 0.06 -6.59; Ir -1.46 -2.29 -6.58; Ir 1.29 2.43 -6.60; Ir -2.80 0.07 -6.59; Ir -1.44 2.42 -6.60; N -5.61 1.56 4.23; Ir -5.52 1.64 -4.37; Ir -4.18 3.99 -4.37; N 0.25 -3.28 6.52; N 1.90 2.54 6.58; Ti -5.96 3.23 2.89; Ti -4.32 2.75 5.41; Ti -5.20 -0.11 5.41; Ir 5.35 -3.08 -4.36; N 3.17 -2.56 6.57; N 4.00 0.36 6.61; N -3.92 1.09 6.58; N -4.76 4.46 4.18; Ti 4.81 -3.04 5.38; Ti -0.55 0.08 7.88; Ir 6.68 -3.85 -2.15; Ir 3.99 -2.30 -6.58; Ir -0.10 -4.63 -6.58; N -0.18 4.70 6.59; N -2.69 -3.98 6.53; Ir -4.18 -2.29 -6.59; Ir -4.16 2.43 -6.57; N -3.09 3.98 6.58; Ti 1.53 -2.15 7.86; Ti 2.33 0.76 7.95; Ti 0.22 2.99 7.88; Ti -1.43 -2.77 7.84; N 6.51 -3.50 4.16; Ir 2.63 -4.64 -6.60; Ir -2.81 -4.64 -6.59; Ir -5.53 0.06 -6.56; Ti -3.46 -0.52 7.89; Ti -2.68 2.32 7.88; N -0.14 -1.64 8.76; Ir -0.11 -1.49 -8.81; Ir -1.45 0.83 -8.78; Ir 1.28 0.88 -8.82; N 0.68 1.28 8.88; Ir -6.89 4.00 -4.36; N -2.17 0.61 8.83; N 6.10 -1.81 6.56; Ti 4.49 -1.31 7.95; Ti 3.07 3.76 7.89; Ir 2.59 -1.48 -8.77; N 2.76 -0.98 8.85; Ir -0.07 3.20 -8.79; Ir -2.83 -1.53 -8.81; N -6.03 3.26 6.56; N -3.05 -2.24 8.77; Ti 3.61 -4.25 7.87; Ir 5.35 -4.65 -6.60; Ir 1.25 -3.82 -8.81; Ir 4.04 0.87 -8.77; Ti -6.44 4.95 5.34; Ir -1.45 -3.85 -8.82; N 3.47 2.10 8.86; Ir 2.68 3.21 -8.81; Ir -2.81 3.21 -8.78; Ir -4.14 0.83 -8.81; N 1.89 -3.83 8.83; N -1.43 3.49 9.05; Ir -6.88 2.42 -6.57; Ti -5.68 1.61 7.97; N 1.44 4.29 8.83; N -5.10 -0.06 8.85; Ti -4.84 4.45 7.90; N -4.40 2.78 8.88; Ir 5.34 -1.55 -8.77; Ir 3.95 -3.87 -8.82; N 4.86 -3.00 8.89; Ir 1.24 0.49 10.72; Ti 6.53 -3.45 7.91; Ir -1.54 0.37 10.74; Ir -5.49 3.22 -8.81; Ir -0.09 -1.92 10.75; Ir -0.08 2.73 10.79; Ir 2.60 -1.83 10.74; Ir -2.83 -2.05 10.75; Ir 2.83 2.69 10.75; Ir -2.75 2.73 10.79; Ir -4.26 0.24 10.74; Ir 3.99 -0.72 -10.85; Ir 6.71 -3.88 -8.81; Ir 1.35 4.96 10.75; Ir -1.43 5.06 10.79; N -6.52 4.96 8.77; Ir 5.29 -2.10 10.72; Ir -5.35 2.71 10.72; Ir -4.07 5.17 10.74; Ir -6.78 5.06 10.75"}, "notes_on_the_results": {"doubts": ["In RPBE, at the interface, there's no value. Another form or spin state lies over 0.05 eV below r²SCAN's lowest there, in that method."]}, "run_times": ["relaxations with the learned potential PET-MAD, which propose the guest's sites, 3 runs (108 to 184 atoms): 73 to 144 s each on 16 vCPUs (Intel Xeon).", "r²SCAN relaxation, 3 runs (108 to 109 atoms): 135 to 314 s each on 8 vCPUs (AMD EPYC).", "r²SCAN single point, with a search for lower electronic states, in the DFT code, 2 runs (108 to 184 atoms): 302 to 1,855 s each on 16 vCPUs (AMD EPYC).", "r²SCAN single point, with a search for lower electronic states, in the DFT code, 2 runs (108 to 184 atoms): 38 to 96 s each on one H200.", "PBEsol stresses of the perfect crystal, for its lattice, in the DFT code (1 atoms): 5 s on 16 vCPUs (AMD EPYC).", "PBEsol single point, with a search for lower electronic states, in the DFT code (108 atoms): 125 s on 16 vCPUs (Intel Xeon).", "PBEsol single point, with a search for lower electronic states, in the DFT code, 3 runs (108 to 184 atoms): 21 to 62 s each on one H200.", "RPBE stresses of the perfect crystal, for its lattice, in the DFT code (1 atoms): 5 s on 16 vCPUs (AMD EPYC).", "RPBE single point, with a search for lower electronic states, in the DFT code (108 atoms): 115 s on 16 vCPUs (AMD EPYC).", "RPBE single point, with a search for lower electronic states, in the DFT code, 3 runs (108 to 184 atoms): 22 to 40 s each on one H200.", "r²SCAN relaxation, 9 runs (184 to 185 atoms): 309 to 881 s each on 16 vCPUs (AMD EPYC, AMD EPYC 9755, Intel Xeon, Intel Xeon 6975P-C).", "r²SCAN single point, with a search for lower electronic states, in the DFT code, 9 runs (184 to 185 atoms): 54 to 108 s each on one H100.", "PBEsol single point, with a search for lower electronic states, in the DFT code, 4 runs (185 atoms): 34 to 62 s each on one H100.", "RPBE single point, with a search for lower electronic states, in the DFT code, 4 runs (185 atoms): 35 to 55 s each on one H100.", "r²SCAN relaxation, 6 runs (184 to 185 atoms): 22 to 37 s each on one H100."]}